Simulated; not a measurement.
{"formula": "NaCaHgBi", "space_group": "F-43m", "property": "refractive index and optical absorption", "method": {"name": "r²SCAN+rVV10 by independent particles, moved to HSE06's gap, without excitons, local fields, phonons or spin–orbit coupling", "program": "dft", "known_error": "In our test on PbTe, whose gap spin–orbit coupling nearly closes, this method falsely made it a solar cell of 28% efficiency."}, "notes": ["If p, d or f levels of Hg and Bi form a band edge, spin–orbit coupling mixes them, which can brighten a weak or forbidden transition, though not one that parity forbids.", "The remaining notes are on the crystal's structure and ground state.", "The ground state's two gaps alone don't show whether spin–orbit coupling has inverted the bands.", "Without spin–orbit coupling, the gap in r²SCAN+rVV10 of a compound of Pb, Bi or Po can be far wider than the real one, as it is in PbTe and Bi₂Te₃.", "With spin–orbit coupling a gap in r²SCAN+rVV10 is usually too narrow, unless the bands are inverted, so it needn't be nearer the real one than the gap without."], "caution": "Some of these results are doubtful; see the notes after them.", "values": {"refractive_index_at_long_wavelengths": 5.33, "electronic_permittivity": 28.4, "refractive_index_at_589_nm": 2.61, "abbe_number": null, "onset_of_direct_absorption_at_1_per_μm_eV": 0.56, "onset_above_band_gap_eV": 0.25, "onset_of_direct_absorption_at_10_per_μm_eV": 0.98, "direct_absorption_at_589_nm_per_μm": 98, "efficiency_of_an_ideal_solar_cell_0.5_μm_thick_by_direct_absorption_percent": 5.3}, "structure": {"cell": {"a": 7.599}, "sites": [["Na", "4a", 0, 0, 0], ["Ca", "4b", 0.5, 0.5, 0.5], ["Hg", "4c", 0.25, 0.25, 0.25], ["Bi", "4d", 0.75, 0.75, 0.75]], "relaxed_in": "r²SCAN+rVV10", "starting_structure": "a calculated one from the Alexandria database"}, "ground_state": {"method": "r²SCAN+rVV10", "program": "dft", "energy_above_hull_meV_per_atom": 0, "magnetic_order": "none"}, "notes_on_the_results": {"notes": ["Spin–orbit coupling takes much of HSE06's gap, so this spectrum, which lacks it, may be far from the real one.", "Every transition is moved down by 0.08 eV, which makes the least direct gap 0.31 eV, as in HSE06. That is also its band gap.", "The transition across r²SCAN+rVV10's least direct gap, at L, is weak: its Kane energy 2|p|²/m is 0.31 eV, as a mean over polarisations. The first transition at that point whose mean Kane energy is 1 eV or more lies 0.79 eV higher.", "Up to 7 eV, the mean ε₂, smoothed by 0.1 eV, has peaks of 48 at 1.3 eV and 6.9 at 4.1 eV.", "Light of 589 nm lies above the direct gap, so the index there is the real part of a complex one, which we haven't tested and which can change fast with the wavelength. The index doesn't rise from 656 nm to 486, where it is 3.61 and 1.46, so it has no Abbe number.", "Sunlight (AM1.5G) offers 68.8 mA/cm² above the band gap of 0.31 eV, of which a film 500 nm thick on a mirror, with no reflection at its front, absorbs 64.6. With only the radiative loss of a perfect absorber with that gap, a film's efficiency would be 5.3%.", "Spin–orbit coupling, which is left out, leaves little or no band gap, and may move the onsets too. A solar cell's efficiency could be far from this one.", "The onsets share the error of HSE06's gap. In our tests on 27 semiconductors to which it gave under 1 eV, HSE06 missed the measured gap by 0.2 eV on average."]}, "run_times": {"this_property": ["HSE06 single point with band energies (4 atoms, 5×5×5 k-mesh, bands at 3 k-points): 17 s on 16 vCPUs (Intel Xeon).", "r²SCAN+rVV10 single point with independent-particle optics (4 atoms, 7×7×7 k-mesh, 53 bands, k·p interpolation between the k-points): 22 s on 4 vCPUs (Intel Xeon).", "r²SCAN+rVV10 single point with independent-particle optics (4 atoms, 7×7×7 k-mesh, 1 k-point for the optics, 11 empty bands): 16 s on 4 vCPUs (Intel Xeon).", "Together these used 7.1 vCPU-minutes."]}}